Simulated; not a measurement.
{"formula": "Nb4Rh", "space_group": "R-3m", "property": "plasma frequency and Fermi velocity", "method": {"name": "r²SCAN", "program": "The DFT code and BoltzTraP2 26.3.1", "known_error": "In our tests on 28 metals, its plasma frequencies missed the measured ones by 13% in the median and were mostly too high, most of all in the magnets Fe and FeSn, at 1.7 and 2.6 times the measured."}, "notes": ["BoltzTraP2 interpolated the bands from 2045 irreducible k-points. The sums over the Fermi surface are at 300 K, without spin–orbit coupling. The plasma frequency is Drude's, unscreened. All electrons are taken to have one mean free path λ, which isn't calculated. Correlations that make electrons heavier are left out."], "structure": {"cell": {"a": 4.604, "c": 13.927}, "sites": [["Nb", "6c", 0, 0, 0.1981], ["Nb", "6c", 0, 0, 0.4], ["Rh", "3a", 0, 0, 0]], "relaxed_in": "r²SCAN", "starting_structure": "a calculated one from the Alexandria database"}, "values": {"plasma_frequency_eV": 5.01, "rms_fermi_velocity_1e5_m_per_s": 4.63, "resistivity_times_mean_free_path_1e-16_ohm_m2": 9.82, "lowest_plasma_frequency_eV": 4.9, "highest_plasma_frequency_eV": 5.23, "resistivity_times_mean_free_path_along_best_axis_1e-16_ohm_m2": 9.47, "resistivity_times_mean_free_path_along_worst_axis_1e-16_ohm_m2": 10.0}, "ground_state": {"method": "r²SCAN", "program": "dft", "energy_above_hull_meV_per_atom": 81, "magnetic_order": "none"}, "notes_on_the_results": {"notes": ["The plasma frequency is 4.90 eV in the ab plane and 5.23 along c, with a root mean square of 5.01. On their own k-mesh, these sums have 0.77 states per eV and atom at the Fermi level.", "The resistivity times λ is 10.0 × 10⁻¹⁶ Ω m² in the ab plane and 9.47 along c, with a harmonic mean of 9.82."]}, "run_times": {"this_property": ["r²SCAN single point with band energies, 5 runs (5 atoms, 675 k-points): from 9 s (bands at 94 k-points) to 13 s (bands at 320 k-points) on 4 vCPUs (AMD EPYC), summing to 58 s.", "r²SCAN single point with band energies, 2 runs (5 atoms, 675 k-points): 7 s (bands at 627 k-points) and 15 s (bands at 2,045 k-points) on 16 vCPUs.", "BoltzTraP2, band interpolation and Boltzmann transport, 4 runs (5 atoms, 5 bands): from 7 s (94 irreducible k-points) to 42 s (2,045 irreducible k-points) on 4 vCPUs (AMD EPYC), summing to 67 s.", "Together these used 14 vCPU-minutes."]}}